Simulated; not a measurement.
{"formula": "La2Y2Ge2N", "space_group": "I4/mmm", "property": "magnetic moments under pressure", "method": {"name": "r²SCAN, from cells of slightly less and more volume with the shape and atoms relaxed, at 0 K", "program": "dft", "known_error": "In our tests of r²SCAN on three strongly magnetic metals, the net moment's fall with pressure was within 12% of the measured one in two of them, but three times too small in YFe₂, and in 29 crystals whose d ln m/d ln V was 1 or more, another meta-GGA found no magnetic order in half, and typically differed by a factor of two in the rest."}, "caution": "The crystal's structure or ground state is in some doubt; see the notes after the results.", "structure": {"cell": {"a": 4.635, "c": 16.23}, "sites": [["La", "4e", 0, 0, 0.1715], ["Y", "4c", 0, 0.5, 0], ["Ge", "4e", 0, 0, 0.3699], ["N", "2a", 0, 0, 0]], "relaxed_in": "r²SCAN", "starting_structure": "a calculated one from the Alexandria database"}, "values": {"log_moment_slope_with_log_volume": 1.66, "hydrostatic_bulk_modulus_GPa": 78.6}, "ground_state": {"method": "r²SCAN", "program": "dft", "energy_above_hull_meV_per_atom": 4, "magnetic_order": "ferromagnetic", "kind_of_order_is_decided_in_this_method": false}, "notes_on_the_results": {"notes": ["With 2% less and more volume (steps of 0.02 in ln V), and the shape and atoms relaxed, in the same magnetic order, the pressure changes by +1.64 and −1.51 GPa, which is a bulk modulus of 78.6 GPa. Each 1% of volume changes a by 0.29% and c by 0.42%.", "The integral of the spin density's size, which is 0.13 μB per atom, changes by −3.77% when squeezed and by +2.86% when stretched, so d ln m/d ln V is 1.66. The net moment changes by −0.030 and +0.022 μB per formula unit.", "The remaining notes are on the crystal's structure and ground state.", "The magnetic order is undecided, since a rougher run with opposed spins, which are slight within the atomic spheres, ended near or below parallel spins and wasn't followed up. DFT often gives a metal weak moments that the real one lacks, so this one's may not be real."]}, "run_times": {"this_property": ["r²SCAN relaxation in a fixed cell, 7 runs (7 atoms, 512 k-points, spin-polarised): from 13 s (2 steps) to 29 s (4 steps) on 16 vCPUs (AMD EPYC), summing to 2.3 min."]}}